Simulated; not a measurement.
{"what": "The passage of one Fe atom through graphene with a six-atom hole (one ring) whose 6 rim atoms are replaced by O.", "series": ["Metals through graphene with a six-atom hole (one ring) whose 6 rim atoms are replaced by O (the metal changes)", "Fe through openings in graphene (the opening changes)"], "method": "Plane-wave PAW DFT in our DFT code, with a smooth cutoff about 540 eV, Gaussian smearing of 0.05 eV, a dipole correction and a search for lower electronic states at each minimum and top. Structures, and every value that names no other method, are from r²SCAN+rVV10 on a shifted 2×2 k-mesh, at its own lattice constant. The values of HSE06+rVV10, rev-vdW-DF2, RPBE are single points at those structures, and not their own minima or saddles. HSE06's rVV10 has our DFT code's own fitted damping. RPBE has no dispersion. Each value under energies includes the change that r²SCAN+rVV10 gave on a shifted 4×4 k-mesh. The periodic cell is neutral, with one guest, and the sheet free-standing, with no substrate, metal film or field. Energies are static, with no zero-point or thermal terms, and with collinear spin and no spin–orbit coupling.", "search": "The learned potential PET-MAD-S 1.6 proposed the structures: it dropped the atom on up to ten spots of each face (or of one, where they're alike) and put it at 16 random places in the sheet, all within 3.4 Å of the defect's middle, and relaxed 1 way through, of which 1 had its minima relaxed in DFT. The minima and tops given here were then relaxed in r²SCAN+rVV10, with every atom free and the cell fixed, the tops by a climbing elastic band. The atom was also dropped into the widest channel in r²SCAN+rVV10 itself. The path is the lowest over all those hops, which may be joined through copies by symmetry. Hops that looked far lower than the highest weren't climbed. No path was tried on which the atom stays behind in place of one of the sheet's, so a lower route may exist.", "lab_check": "The barriers are unchecked, as we found no measured one for a metal's passage through a known opening. Against related measurements, mostly on supported sheets or bulk crystals, r²SCAN+rVV10 missed two of our marks. Taking a top under the free atom's energy plus 0.3 eV as passable, it gave 4 of 5 reported outcomes (3 of them inferred with DFT's help), but not the only one that was blocked, Au at bilayer silica. For K on graphene it gave a binding 46% (0.46 eV) stronger, and a height just over 7% lower, than those on graphite, against marks of 25% and 7%. It met our marks on 6 bond lengths in graphene's holes (1.2% off on average; 4 are EXAFS fits of N-doped carbon powders) and on adatoms' sites and magnetism (5 of 6 right, but not Co's site).", "known_errors": "The search can miss a lower path or minimum. A second one, with other random starts and twice the effort, moved 5 of 58 random cases' barriers by over 0.1 eV: one down by 0.4 eV (53%), and four up by 8 to 14%. Another learned potential led DFT to a barrier over 0.1 eV lower in 2 of 27 (by 4 to 5%), and to such a deeper minimum in 1 of 28 (by 7% of its binding). Cells about twice as large moved 10 barriers by 0.05 eV on average (1.5% of their mean, but 45% of the smallest), and their binding energies by up to 7%, though the cases that depend most on the k-mesh weren't among them. In 4 cases VASP, on the same structures, differed by up to 0.02 eV in the barrier (at most 8%) and up to 0.13 eV in the binding energy (29% of that one).", "definitions": "A minimum counts if the guest has pulled none of the sheet's atoms from its place and lies within 4.2 Å of the defect's axis, or else only where no other was found. A landing is the lowest such one that an atom dropped from that side relaxed into, which can lie within the sheet, or at which the proposed paths stopped at over 0.5 Å from the middle on that side, if the way from there has the same top. A barrier is the path's top over that landing, so it leaves out the energy to get away again afterwards. The binding energy is the free atom's and the empty sheet's, less that of the deepest minimum that counts, which needn't lie on the path. A height is over the sheet's middle plane, as that lies about the atom. The solid metal is bcc Fe.", "empty_sheet": {"cell": "C60O6", "unstrained_lattice_constant_A": 2.455, "faces_are_alike": true, "widest_straight_channel_radius_to_the_nuclei_A": 2.83, "buckling_A": 0.0, "cell_moment_muB": {"r²SCAN+rVV10": 0.0, "HSE06+rVV10": 0.0, "rev-vdW-DF2": 0.0, "RPBE": 0.0}, "work_function_of_the_upper_face_eV": 4.06, "about": "This is the lowest form that was found from starts near the plain cut. One whose atoms have hopped to other sites could be lower.", "largest_move_as_the_opening_relaxed_A": 0.04}, "free_atom_moment_muB": {"r²SCAN+rVV10": 4.0, "HSE06+rVV10": 4.0, "rev-vdW-DF2": 4.0, "RPBE": 4.0}, "outcome": "From above the atom relaxes as far as it does from below, so no barrier was found on the way in. What holds it back is the depth of its minimum. Another drop stopped further out, at a height of 0.8 Å and 0.9 eV higher in r²SCAN+rVV10, and the hop in from there wasn't climbed. In r²SCAN+rVV10 the opening holds the atom 0.7 eV more tightly than the perfect sheet does, so getting away costs more than passing. In its deepest minimum the guest has opened a bond of the sheet, and pushed one O 1.6 Å from its site. That minimum still counts, as each atom keeps at least half of its bonds.", "energies": {"barrier_from_above_eV": {"r²SCAN+rVV10": 0.0}, "binding_energy_eV": {"r²SCAN+rVV10": 1.36, "HSE06+rVV10": 0.91, "rev-vdW-DF2": 1.08, "RPBE": 0.53}, "deepest_minimum_over_the_solid_metal_eV": {"r²SCAN+rVV10": 3.53}, "deepest_minimum_over_an_adatom_on_the_perfect_sheet_eV": {"r²SCAN+rVV10": -0.7, "HSE06+rVV10": -0.77, "rev-vdW-DF2": -0.53, "RPBE": -0.55}}, "agreement": {"binding_energy": "The 4 functionals span 0.83 eV (61% of r²SCAN+rVV10's value), and agree on the sign."}, "landing_from_above": {"height_A": -0.08, "nearest_neighbours_A": {"O": [1.83], "C": [1.98]}, "guest_hirshfeld_moment_muB": 3.51, "guest_bader_charge_e": 1.17, "sheet_bonds_opened": ["C–O from 1.39 to 2.66 Å"], "largest_move_of_a_sheet_atom_A": 1.62, "cell_moment_muB": {"r²SCAN+rVV10": 4.0, "HSE06+rVV10": 4.0, "rev-vdW-DF2": 4.0, "RPBE": 4.0}, "work_function_of_the_upper_face_eV": 4.07}, "structures": {"about": "Cartesian positions in Å, from r²SCAN+rVV10, of the guest and of 24 of the sheet's atoms about its way.", "cell": [[14.728, 0.0, 0.0], [-7.364, 12.755, 0.0], [0.0, 0.0, 14.0]], "empty": ["C -1.21 3.51 0.00", "O 0.00 2.83 0.00", "C 2.43 -2.80 0.00", "O 2.45 -1.41 0.00", "O 2.45 1.41 0.00", "C 3.64 0.70 0.00", "C 1.21 3.51 0.00", "C 2.43 2.80 0.00", "C 3.64 -0.70 0.00", "C -4.90 -2.83 0.00", "C -3.66 -3.53 0.00", "C -4.89 -1.40 0.00", "C -4.89 1.40 0.00", "C -3.64 0.70 0.00", "C -1.23 -4.93 0.00", "C -2.43 -2.80 0.00", "C -1.21 -3.51 0.00", "C -3.64 -0.70 0.00", "O -2.45 -1.41 0.00", "O -2.45 1.41 0.00", "C -2.43 2.80 0.00", "C 1.23 -4.93 0.00", "O 0.00 -2.83 0.00", "C 1.21 -3.51 0.00"], "landing_from_above": ["Fe -1.40 -1.25 -0.33", "C -1.22 3.51 -0.10", "O -0.01 2.82 -0.12", "C 2.45 -2.83 0.15", "O 2.45 -1.44 0.13", "O 2.43 1.39 0.04", "C 3.64 0.69 0.06", "C 1.21 3.50 -0.04", "C 2.42 2.79 0.03", "C 3.65 -0.72 0.08", "C -4.84 -2.80 -0.18", "C -3.61 -3.53 0.05", "C -4.88 -1.37 -0.36", "C -4.93 1.45 -0.07", "C -3.73 0.79 -0.34", "C -1.20 -5.03 0.25", "C -2.34 -2.88 0.27", "C -1.22 -3.64 0.31", "C -3.75 -0.54 -0.74", "O -2.75 -0.96 -1.53", "O -2.50 1.46 -0.37", "C -2.44 2.83 -0.16", "C 1.25 -4.97 0.21", "O 0.02 -2.89 0.36", "C 1.25 -3.54 0.24"]}, "run_times": ["relaxation with r²SCAN+rVV10 in our DFT code (2 atoms): 4 s on 8 vCPUs (AMD EPYC).", "starting structures, relaxed by the learned potential PET-MAD-S 1.6 (66 atoms): 47 s on 4 vCPUs (AMD EPYC).", "r²SCAN+rVV10 relaxations in our DFT code, with searches for lower electronic states, 7 runs (66 to 67 atoms): 65 to 406 s each on 16 vCPUs (AMD EPYC, Intel Xeon).", "a search for resting places and paths, by the learned potential PET-MAD-S 1.6 (67 atoms): 157 s on 8 vCPUs (Intel Xeon).", "single points in our DFT code, with searches for lower electronic states, by r²SCAN+rVV10, rev-vdW-DF2, RPBE, 3 runs (1 to 67 atoms): 205 to 633 s each on 16 vCPUs (AMD EPYC).", "HSE06+rVV10 single point in our DFT code, started from r²SCAN+rVV10's, with searches for lower electronic states, 3 runs (1 to 67 atoms): 24 to 37 s each on one H200.", "r²SCAN+rVV10 relaxation of the solid metal in our DFT code (1 atoms): 13 s on 8 vCPUs (AMD EPYC)."]}